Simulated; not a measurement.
{"subject": "A step of wet etching: the Si–N bond of SiF₃–NH₂, attacked in water by water, with 3 further water molecules", "context": "The cluster is a free molecule that stands for one site of silicon nitride, with no lattice to hold it. The etchant is met in rinses and every aqueous bath. Clusters and etchants are crossed systematically, so this needn't be a workable etch, and one step's rate isn't a film's etch rate.", "cluster_smiles": "F[Si:1](F)(F)[NH2:2]", "etchant_smiles": "[OH2:3]", "numbered_atoms": "1 is the centre, 2 leaves it, and 3 or an atom like it attacks. Protons on N, O, S and halogens are free to move, so the names are of the starting forms.", "total_charge": 0, "method": {"search": "A learned potential (OrbMol-v2), with a correction for the solvent that we fitted to DFT, searched at random for the complexes, intermediates and saddles, with protons passing directly or by way of the other molecules. It kept only paths on which the named etchant breaks the named bond, though a water may bind the centre too, and which leave the cluster's other bonds whole. So an attack by another of the molecules, on another bond or on a capping group may be faster. Most of that search ran on a quicker network that we taught to copy the potential, which then refined the lowest. All structures are closed shells, so no path by way of radicals, or of the solid's own electrons and holes, was searched.", "structures_and_vibrations": "B3LYP-D4 in PySCF, in a C-PCM continuum of water with SMD's radii (but at least 2 Å for metals), then converged the lowest candidates, followed each saddle downhill to both its ends by relaxations in short steps, and gave the vibrations, by differences of its forces. Its basis is def2-SVP on H to F, and def2-TZVP on heavier atoms without the main groups' f functions, with diffuse functions on N, chalcogens and halogens. Every structure, vibration and energy here is from DFT or beyond. ", "energies": "Final energies are single points by PySCF, in the def2-TZVPD basis with density fitting, in SMD's continuum of water at 25 °C, with SMD18's radii for Br and I and at least 2 Å for each metal. Elements past Kr have def2's scalar-relativistic core potentials, and there is no other relativity, no spin–orbit coupling and no counterpoise correction. The second continuum is C-PCM, with 1.2 times the van der Waals radii (1.32 Å for H, and at least 2.4 Å for metals) and no surface tensions. The values in a vacuum are on the same structures. There most ions with two or more negative charges don't bind their last electrons, which only the basis holds in. CCSD(T) is a composite estimate of its basis limit in a vacuum, with ωB97M-V's solvation energy added: Hartree–Fock in quadruple zeta, MP2's correlation extrapolated from triple and quadruple zeta (both by PySCF), and Psi4's DLPNO-CCSD(T) less its local MP2 in triple zeta, with its normal cut-offs, but for a tight one on pairs and looser ones on triples. The bases are jun-cc-pV(n+d)Z for H, B to F and Al to Cl, cc-pwCVnZ for the d block, and aug-cc-pwCVnZ less its highest diffuse shell for the heavier p block, with core potentials from Cu on. The d block's outer cores and the heavier p block's d shells are correlated, and other cores are frozen. On 14 small reactions of ours, the local approximation was 0.014 eV (0.6% of their mean size) from canonical CCSD(T) on average, and at most 0.04 eV (3%), and bound every complex a little too weakly.", "charges_and_bond_orders": "Charges, Wiberg's bond orders (both in intrinsic atomic orbitals) and frontier levels are ωB97M-V's in SMD. Atoms are numbered by their lines in that point's own structure, and angles are in degrees.", "free_energies": "A free energy adds to each method's energy the zero-point and thermal terms of a rigid rotor and harmonic oscillator, with Grimme's free-rotor entropy for soft modes, at 1 mol/L. Each state is the lowest arrangement that was found for it, with no symmetry number or entropy of conformers, so values are for one bond. Changes of conformer and of hydrogen bonds, the moves of protons away from an intermediate's centre or within the reactants' and products' complexes, and a metal's uptake of water are all taken to be fast.", "barriers_and_rates": "The barrier is the largest rise in free energy along the path, from the separate reactants, their complex, or any intermediate that is reached before that rise's top. B3LYP-D4, with estimated thermal terms, judges which minima off the path are so reached. But where such a minimum seemed deep enough to raise the barrier, and its way in lay within about 30 kJ/mol of that top, ωB97M-V at 25 °C settles it for all methods. Every method's barrier is along the path that is lowest by ωB97M-V, which needn't be its own lowest. Rates are Eyring's, with no tunnelling or recrossing. The continuum is that of pure water at 25 °C at every temperature, which is a rough stand-in for a hot or concentrated bath, and its own entropy is counted in the energy. Bringing molecules together costs a gas's entropy here, so a barrier from the separate reactants probably grows too fast with temperature, by roughly 15 kJ/mol in 100 K, and these rates give no reliable activation energy."}, "known_errors": "These calculations missed their check against measurements, in every method. On 31 measured rates of molecules in water, ωB97M-V's barriers are 13 kJ/mol (17%) off on average, which is over a hundredfold in rate. It orders 49 of 53 clearly different pairs of molecules' rates rightly, but its differences are about as far off as the measured ones are large. Against 19 etch rates of Si, Ge and their compounds, each taken as one site's barrier, it's 27 kJ/mol (30%) off, and orders only 16 of 21 clear pairs rightly, so it doesn't predict selectivities. Its 22 activation energies are 30 kJ/mol (51%) too low on average. No molecule tested an oxidation, fluoride's attack on Si, or any bond of Si or Ge but Si–O, and nothing tested HfO₂, ZrO₂, a low-k film or any III–V compound but AlN. For Si–N bonds, ωB97M-V's barriers are 38 kJ/mol (40%) too low on average against six etch rates of silicon nitride, and they wrongly make it faster than silica in dilute HF. In our own tests, three new searches in place of the one, with an earlier and less thorough way of following them up, moved 102 barriers by 4 kJ/mol (6%) on average, 13 of them by over 10, and by at most 26. Converging and vibrating the structures again in a triple-zeta basis on every atom moved 21 smaller cases' barriers by 1.2 kJ/mol (1.4%) on average, and by at most 4. The forces leave out the grid's response. Adding it, on a finer grid, moved 34 structures' free energies by 0.3 kJ/mol on average (0.4% of a typical barrier), and by at most 3.", "separate_reactants": {"about": "The zero of every level is the cluster alone at 1 mol/L, and the etchant together with its waters at 13.8 mol/L, which is pure water's 55.3 shared among such clusters, each in the continuum.", "cluster": {"centre": "Si2", "centre's_charge": 2.1, "centre's_neighbours": [{"atoms": "Si2–N1", "group": "NH₂, which leaves", "length_ang": 1.658, "bond_order": 0.9, "charge": -1.08, "hydrogen_bonds_accepted": 0}, {"atoms": "Si2–F3", "group": "F", "length_ang": 1.592, "bond_order": 0.65, "charge": -0.57, "hydrogen_bonds_accepted": 0, "angle_from_the_leaving_atom": 111}, {"atoms": "Si2–F4", "group": "F", "length_ang": 1.592, "bond_order": 0.65, "charge": -0.57, "hydrogen_bonds_accepted": 0, "angle_from_the_leaving_atom": 111}, {"atoms": "Si2–F5", "group": "F", "length_ang": 1.598, "bond_order": 0.64, "charge": -0.58, "hydrogen_bonds_accepted": 0, "angle_from_the_leaving_atom": 118}], "highest_filled_eV": -10.824, "lowest_empty_eV": 0.757}, "etchant_with_its_waters": {"molecules": "4 H₂O", "highest_filled_eV": -11.552}}, "mechanism": "associative: the centre takes a new group, and the bond breaks afterwards", "lowest_path_found": [{"point": "the reactants' complex", "molecules": "SiH₂NF₃ + 4 H₂O", "free_energy_at_25_C_kJ_per_mol": {"ωB97M-V": 21.2, "PBE0-D3(BJ)": 19.5, "r²SCAN-D4": 18.3, "LC-ωPBE-D3(BJ)": 22.1, "CCSD(T)": 23.8, "ωB97M-V in C-PCM": 25.2}, "energy_without_thermal_terms_by_ωB97M-V_kJ_per_mol": -19.5, "centre": "Si2", "centre's_charge": 2.08, "centre's_neighbours": [{"atoms": "Si2–N5", "group": "NH₂, which leaves", "length_ang": 1.655, "bond_order": 0.91, "charge": -1.08, "hydrogen_bonds_accepted": 0}, {"atoms": "Si2–F1", "group": "F", "length_ang": 1.594, "bond_order": 0.65, "charge": -0.57, "hydrogen_bonds_accepted": 0, "angle_from_the_leaving_atom": 111}, {"atoms": "Si2–F3", "group": "F", "length_ang": 1.599, "bond_order": 0.64, "charge": -0.58, "hydrogen_bonds_accepted": 0, "angle_from_the_leaving_atom": 118}, {"atoms": "Si2–F4", "group": "F", "length_ang": 1.594, "bond_order": 0.65, "charge": -0.57, "hydrogen_bonds_accepted": 0, "angle_from_the_leaving_atom": 112}], "imaginary_modes_counted_as_real_per_cm": ["33i"]}, {"point": "held point 1", "what": "No lower saddle was found for this part, in which Si2–O7 forms. In its place this is the structure relaxed with Si2–O7 held apart, from which DFT falls to the bonded side when it's let go.", "force_left_on_that_bond_eV_per_ang": 0.04, "free_energy_at_25_C_kJ_per_mol": {"ωB97M-V": 21.4, "PBE0-D3(BJ)": 22.1, "r²SCAN-D4": 19.0, "LC-ωPBE-D3(BJ)": 22.5, "CCSD(T)": 24.1, "ωB97M-V in C-PCM": 29.2}, "energy_without_thermal_terms_by_ωB97M-V_kJ_per_mol": -18.3, "centre": "Si2", "centre's_charge": 2.08, "centre's_neighbours": [{"atoms": "Si2–N5", "group": "NH₂, which leaves", "length_ang": 1.657, "bond_order": 0.9, "charge": -1.06, "hydrogen_bonds_accepted": 0}, {"atoms": "Si2–F1", "group": "F", "length_ang": 1.594, "bond_order": 0.65, "charge": -0.58, "hydrogen_bonds_accepted": 0, "angle_from_the_leaving_atom": 109}, {"atoms": "Si2–F3", "group": "F", "length_ang": 1.593, "bond_order": 0.65, "charge": -0.57, "hydrogen_bonds_accepted": 0, "angle_from_the_leaving_atom": 113}, {"atoms": "Si2–F4", "group": "F", "length_ang": 1.598, "bond_order": 0.64, "charge": -0.58, "hydrogen_bonds_accepted": 0, "angle_from_the_leaving_atom": 118}, {"atoms": "Si2–O7", "group": "OH₂", "length_ang": 3.369, "bond_order": 0, "charge": -0.78, "hydrogen_bonds_accepted": 1, "angle_from_the_leaving_atom": 74}]}, {"point": "intermediate 1", "what": "an adduct", "molecules": "SiH₄NOF₃ + 3 H₂O", "free_energy_at_25_C_kJ_per_mol": {"ωB97M-V": 8.8, "PBE0-D3(BJ)": 7.8, "r²SCAN-D4": 3.6, "LC-ωPBE-D3(BJ)": 6.6, "CCSD(T)": 14.6, "ωB97M-V in C-PCM": 13.5}, "energy_without_thermal_terms_by_ωB97M-V_kJ_per_mol": -45.8, "centre": "Si2", "centre's_charge": 1.99, "centre's_neighbours": [{"atoms": "Si2–N5", "group": "NH₂, which leaves", "length_ang": 1.713, "bond_order": 0.79, "charge": -1.03, "hydrogen_bonds_accepted": 1}, {"atoms": "Si2–F1", "group": "F", "length_ang": 1.675, "bond_order": 0.54, "charge": -0.64, "hydrogen_bonds_accepted": 0, "angle_from_the_leaving_atom": 94}, {"atoms": "Si2–F3", "group": "F", "length_ang": 1.632, "bond_order": 0.59, "charge": -0.6, "hydrogen_bonds_accepted": 0, "angle_from_the_leaving_atom": 120}, {"atoms": "Si2–F4", "group": "F", "length_ang": 1.632, "bond_order": 0.6, "charge": -0.6, "hydrogen_bonds_accepted": 0, "angle_from_the_leaving_atom": 124}, {"atoms": "Si2–O6", "group": "OH₂", "length_ang": 1.871, "bond_order": 0.42, "charge": -0.73, "hydrogen_bonds_accepted": 0, "angle_from_the_leaving_atom": 91}]}, {"point": "saddle 1", "what": "Between the two ends of its descents, H17 moves from O8 to O9.", "unstable_mode_per_cm": "496i", "that_mode_mostly_changes": ["O8–H17", "O9–H17"], "free_energy_at_25_C_kJ_per_mol": {"ωB97M-V": 15.6, "PBE0-D3(BJ)": 10.5, "r²SCAN-D4": 2.7, "LC-ωPBE-D3(BJ)": 10.4, "CCSD(T)": 26.4, "ωB97M-V in C-PCM": 23.0}, "energy_without_thermal_terms_by_ωB97M-V_kJ_per_mol": -31.7, "note": "By ωB97M-V, with the thermal terms, it lies under a neighbouring minimum, and so is no barrier from that side.", "centre": "Si2", "centre's_charge": 1.98, "centre's_neighbours": [{"atoms": "Si2–N5", "group": "NH₂, which leaves", "length_ang": 1.731, "bond_order": 0.76, "charge": -1.03, "hydrogen_bonds_accepted": 1}, {"atoms": "Si2–F1", "group": "F", "length_ang": 1.701, "bond_order": 0.5, "charge": -0.66, "hydrogen_bonds_accepted": 0, "angle_from_the_leaving_atom": 92}, {"atoms": "Si2–F3", "group": "F", "length_ang": 1.7, "bond_order": 0.5, "charge": -0.66, "hydrogen_bonds_accepted": 0, "angle_from_the_leaving_atom": 91}, {"atoms": "Si2–F4", "group": "F", "length_ang": 1.644, "bond_order": 0.59, "charge": -0.6, "hydrogen_bonds_accepted": 0, "angle_from_the_leaving_atom": 124}, {"atoms": "Si2–O8", "group": "OH", "length_ang": 1.715, "bond_order": 0.6, "charge": -0.8, "hydrogen_bonds_accepted": 1, "angle_from_the_leaving_atom": 120}], "other_changing_bonds": [{"atoms": "O8–H17", "length_ang": 1.239, "bond_order": 0.38}, {"atoms": "O9–H17", "length_ang": 1.179, "bond_order": 0.45}], "other_imaginary_modes_counted_as_real_per_cm": ["18i"]}, {"point": "intermediate 2", "what": "an adduct", "molecules": "SiH₃NOF₃⁻ + H₃O⁺ + 2 H₂O", "free_energy_at_25_C_kJ_per_mol": {"ωB97M-V": 16.1, "PBE0-D3(BJ)": 10.8, "r²SCAN-D4": 4.1, "LC-ωPBE-D3(BJ)": 13.1, "CCSD(T)": 26.9, "ωB97M-V in C-PCM": 26.1}, "energy_without_thermal_terms_by_ωB97M-V_kJ_per_mol": -48.2, "centre": "Si2", "centre's_charge": 1.97, "centre's_neighbours": [{"atoms": "Si2–N5", "group": "NH₂, which leaves", "length_ang": 1.734, "bond_order": 0.76, "charge": -1.02, "hydrogen_bonds_accepted": 1}, {"atoms": "Si2–F1", "group": "F", "length_ang": 1.707, "bond_order": 0.5, "charge": -0.66, "hydrogen_bonds_accepted": 0, "angle_from_the_leaving_atom": 92}, {"atoms": "Si2–F3", "group": "F", "length_ang": 1.726, "bond_order": 0.47, "charge": -0.63, "hydrogen_bonds_accepted": 1, "angle_from_the_leaving_atom": 90}, {"atoms": "Si2–F4", "group": "F", "length_ang": 1.643, "bond_order": 0.59, "charge": -0.6, "hydrogen_bonds_accepted": 0, "angle_from_the_leaving_atom": 123}, {"atoms": "Si2–O9", "group": "OH", "length_ang": 1.696, "bond_order": 0.65, "charge": -0.87, "hydrogen_bonds_accepted": 1, "angle_from_the_leaving_atom": 121}]}, {"point": "saddle 2", "what": "Between the two ends of its descents, H12 moves from O6 to N5 and H14 moves from O7 to O6.", "unstable_mode_per_cm": "574i", "that_mode_mostly_changes": ["O7–H14", "O6–H14"], "free_energy_at_25_C_kJ_per_mol": {"ωB97M-V": 13.1, "PBE0-D3(BJ)": 4.9, "r²SCAN-D4": -3.6, "LC-ωPBE-D3(BJ)": 8.0, "CCSD(T)": 25.5, "ωB97M-V in C-PCM": 22.3}, "energy_without_thermal_terms_by_ωB97M-V_kJ_per_mol": -42.5, "note": "By ωB97M-V, with the thermal terms, it lies under a neighbouring minimum, and so is no barrier from that side.", "centre": "Si2", "centre's_charge": 1.97, "centre's_neighbours": [{"atoms": "Si2–N5", "group": "NH₂, which leaves", "length_ang": 1.752, "bond_order": 0.71, "charge": -1.0, "hydrogen_bonds_accepted": 1}, {"atoms": "Si2–F1", "group": "F", "length_ang": 1.706, "bond_order": 0.5, "charge": -0.66, "hydrogen_bonds_accepted": 0, "angle_from_the_leaving_atom": 91}, {"atoms": "Si2–F3", "group": "F", "length_ang": 1.724, "bond_order": 0.47, "charge": -0.63, "hydrogen_bonds_accepted": 1, "angle_from_the_leaving_atom": 90}, {"atoms": "Si2–F4", "group": "F", "length_ang": 1.641, "bond_order": 0.6, "charge": -0.6, "hydrogen_bonds_accepted": 0, "angle_from_the_leaving_atom": 122}, {"atoms": "Si2–O9", "group": "OH", "length_ang": 1.684, "bond_order": 0.68, "charge": -0.89, "hydrogen_bonds_accepted": 1, "angle_from_the_leaving_atom": 120}], "other_changing_bonds": [{"atoms": "N5–H12", "length_ang": 1.619, "bond_order": 0.2}, {"atoms": "O6–H12", "length_ang": 1.045, "bond_order": 0.64}, {"atoms": "O6–H14", "length_ang": 1.175, "bond_order": 0.46}, {"atoms": "O7–H14", "length_ang": 1.252, "bond_order": 0.38}]}, {"point": "intermediate 3", "what": "an adduct", "molecules": "SiH₄NOF₃ + 3 H₂O", "free_energy_at_25_C_kJ_per_mol": {"ωB97M-V": -45.7, "PBE0-D3(BJ)": -46.5, "r²SCAN-D4": -52.3, "LC-ωPBE-D3(BJ)": -48.4, "CCSD(T)": -43.3, "ωB97M-V in C-PCM": -44.7}, "energy_without_thermal_terms_by_ωB97M-V_kJ_per_mol": -105.3, "centre": "Si2", "centre's_charge": 2.02, "centre's_neighbours": [{"atoms": "Si2–N5", "group": "NH₃, which leaves", "length_ang": 1.946, "bond_order": 0.44, "charge": -0.78, "hydrogen_bonds_accepted": 0}, {"atoms": "Si2–F1", "group": "F", "length_ang": 1.633, "bond_order": 0.59, "charge": -0.6, "hydrogen_bonds_accepted": 0, "angle_from_the_leaving_atom": 87}, {"atoms": "Si2–F3", "group": "F", "length_ang": 1.633, "bond_order": 0.59, "charge": -0.6, "hydrogen_bonds_accepted": 0, "angle_from_the_leaving_atom": 87}, {"atoms": "Si2–F4", "group": "F", "length_ang": 1.673, "bond_order": 0.55, "charge": -0.63, "hydrogen_bonds_accepted": 0, "angle_from_the_leaving_atom": 177}, {"atoms": "Si2–O6", "group": "OH", "length_ang": 1.638, "bond_order": 0.75, "charge": -0.91, "hydrogen_bonds_accepted": 1, "angle_from_the_leaving_atom": 88}]}, {"point": "saddle 3", "what": "Between the two ends of its descents, Si2–N5 breaks.", "unstable_mode_per_cm": "156i", "that_mode_mostly_changes": ["Si2–N5"], "free_energy_at_25_C_kJ_per_mol": {"ωB97M-V": -10.4, "PBE0-D3(BJ)": -6.8, "r²SCAN-D4": -17.2, "LC-ωPBE-D3(BJ)": -4.8, "CCSD(T)": -7.4, "ωB97M-V in C-PCM": -10.0}, "energy_without_thermal_terms_by_ωB97M-V_kJ_per_mol": -54.4, "centre": "Si2", "centre's_charge": 2.09, "centre's_neighbours": [{"atoms": "Si2–N5", "group": "NH₃, which leaves", "length_ang": 2.859, "bond_order": 0.09, "charge": -0.85, "hydrogen_bonds_accepted": 1}, {"atoms": "Si2–F1", "group": "F", "length_ang": 1.605, "bond_order": 0.63, "charge": -0.59, "hydrogen_bonds_accepted": 0, "angle_from_the_leaving_atom": 172}, {"atoms": "Si2–F3", "group": "F", "length_ang": 1.594, "bond_order": 0.64, "charge": -0.57, "hydrogen_bonds_accepted": 0, "angle_from_the_leaving_atom": 72}, {"atoms": "Si2–F4", "group": "F", "length_ang": 1.595, "bond_order": 0.64, "charge": -0.57, "hydrogen_bonds_accepted": 0, "angle_from_the_leaving_atom": 76}, {"atoms": "Si2–O9", "group": "OH", "length_ang": 1.581, "bond_order": 0.87, "charge": -0.94, "hydrogen_bonds_accepted": 0, "angle_from_the_leaving_atom": 82}]}, {"point": "the products' complex", "molecules": "SiH₂O₂F₃⁻ + NH₄⁺ + 2 H₂O", "free_energy_at_25_C_kJ_per_mol": {"ωB97M-V": -79.9, "PBE0-D3(BJ)": -78.7, "r²SCAN-D4": -86.9, "LC-ωPBE-D3(BJ)": -82.7, "CCSD(T)": -74.0, "ωB97M-V in C-PCM": -80.8}, "energy_without_thermal_terms_by_ωB97M-V_kJ_per_mol": -139.9, "centre": "Si2", "centre's_charge": 2.01, "centre's_neighbours": [{"atoms": "Si2–N5", "group": "NH₄, which leaves", "length_ang": 3.84, "bond_order": 0, "charge": -0.62, "hydrogen_bonds_accepted": 0}, {"atoms": "Si2–F1", "group": "F", "length_ang": 1.642, "bond_order": 0.59, "charge": -0.61, "hydrogen_bonds_accepted": 0}, {"atoms": "Si2–F3", "group": "F", "length_ang": 1.691, "bond_order": 0.5, "charge": -0.66, "hydrogen_bonds_accepted": 0}, {"atoms": "Si2–F4", "group": "F", "length_ang": 1.713, "bond_order": 0.5, "charge": -0.66, "hydrogen_bonds_accepted": 0}, {"atoms": "Si2–O7", "group": "OH", "length_ang": 1.675, "bond_order": 0.68, "charge": -0.89, "hydrogen_bonds_accepted": 1}, {"atoms": "Si2–O8", "group": "OH", "length_ang": 1.676, "bond_order": 0.68, "charge": -0.89, "hydrogen_bonds_accepted": 1}]}], "barrier": {"at_25_C_kJ_per_mol": {"ωB97M-V": 36.2, "PBE0-D3(BJ)": 39.6, "r²SCAN-D4": 35.5, "LC-ωPBE-D3(BJ)": 44.5, "CCSD(T)": 35.9, "ωB97M-V in C-PCM": 34.7}, "range_over_the_methods_kJ_per_mol": 9.8, "that_range_as_percent_of_ωB97M-V's_barrier": 27, "by_ωB97M-V_it_runs": "from intermediate 4, a side well that is reached more easily than that top, to saddle 3", "its_parts_by_ωB97M-V_kJ_per_mol": {"energy_in_a_vacuum": 13.7, "the_continuum": 45.6, "zero_point_energy": -13.9, "thermal_enthalpy": 5.3, "minus_T_times_entropy": -14.6}, "the_same_rise_by_the_structures'_B3LYP-D4_kJ_per_mol": 34.8}, "rates": [{"celsius": 25, "barrier_by_ωB97M-V_kJ_per_mol": 36.2, "log10_of_the_rate_per_second_in_pure_water": {"ωB97M-V": 6.5, "PBE0-D3(BJ)": 5.8, "r²SCAN-D4": 6.6, "LC-ωPBE-D3(BJ)": 5.0, "CCSD(T)": 6.5, "ωB97M-V in C-PCM": 6.7}}, {"celsius": 80, "barrier_by_ωB97M-V_kJ_per_mol": 34.4, "log10_of_the_rate_per_second_in_pure_water": {"ωB97M-V": 7.8, "PBE0-D3(BJ)": 7.2, "r²SCAN-D4": 7.8, "LC-ωPBE-D3(BJ)": 6.6, "CCSD(T)": 7.4, "ωB97M-V in C-PCM": 7.5}}, {"celsius": 160, "barrier_by_ωB97M-V_kJ_per_mol": 41.3, "log10_of_the_rate_per_second_in_pure_water": {"ωB97M-V": 8.0, "PBE0-D3(BJ)": 8.1, "r²SCAN-D4": 8.5, "LC-ωPBE-D3(BJ)": 8.0, "CCSD(T)": 6.7, "ωB97M-V in C-PCM": 6.8}}], "other_minima": [{"point": "intermediate 4", "what": "an adduct", "molecules": "SiH₆NO₂F₃ + 2 H₂O", "free_energy_at_25_C_kJ_per_mol": {"ωB97M-V": -46.6, "PBE0-D3(BJ)": -41.7, "r²SCAN-D4": -52.7, "LC-ωPBE-D3(BJ)": -49.3, "CCSD(T)": -36.8, "ωB97M-V in C-PCM": -43.4}, "energy_without_thermal_terms_by_ωB97M-V_kJ_per_mol": -113.8, "centre": "Si2", "centre's_charge": 1.95, "centre's_neighbours": [{"atoms": "Si2–N5", "group": "NH₃, which leaves", "length_ang": 1.948, "bond_order": 0.45, "charge": -0.76, "hydrogen_bonds_accepted": 0}, {"atoms": "Si2–F1", "group": "F", "length_ang": 1.69, "bond_order": 0.51, "charge": -0.65, "hydrogen_bonds_accepted": 0, "angle_from_the_leaving_atom": 87}, {"atoms": "Si2–F3", "group": "F", "length_ang": 1.676, "bond_order": 0.52, "charge": -0.64, "hydrogen_bonds_accepted": 0, "angle_from_the_leaving_atom": 88}, {"atoms": "Si2–F4", "group": "F", "length_ang": 1.682, "bond_order": 0.53, "charge": -0.64, "hydrogen_bonds_accepted": 0, "angle_from_the_leaving_atom": 87}, {"atoms": "Si2–O7", "group": "OH", "length_ang": 1.72, "bond_order": 0.62, "charge": -0.89, "hydrogen_bonds_accepted": 1, "angle_from_the_leaving_atom": 177}, {"atoms": "Si2–O8", "group": "OH₂", "length_ang": 1.927, "bond_order": 0.37, "charge": -0.71, "hydrogen_bonds_accepted": 0, "angle_from_the_leaving_atom": 85}], "imaginary_modes_counted_as_real_per_cm": ["48i"]}], "ways_into_side_wells": [{"from": "intermediate 3", "to": "intermediate 4", "point": "saddle 4", "what": "Between the two ends of its descents, Si2–O8 forms.", "unstable_mode_per_cm": "90i", "that_mode_mostly_changes": ["Si2–O8"], "free_energy_at_25_C_kJ_per_mol": {"ωB97M-V": -25.6, "PBE0-D3(BJ)": -20.2, "r²SCAN-D4": -28.8, "LC-ωPBE-D3(BJ)": -24.4, "CCSD(T)": -19.6, "ωB97M-V in C-PCM": -22.5}, "energy_without_thermal_terms_by_ωB97M-V_kJ_per_mol": -87.7, "centre": "Si2", "centre's_charge": 2.0, "centre's_neighbours": [{"atoms": "Si2–N5", "group": "NH₃, which leaves", "length_ang": 1.919, "bond_order": 0.47, "charge": -0.77, "hydrogen_bonds_accepted": 0}, {"atoms": "Si2–F1", "group": "F", "length_ang": 1.634, "bond_order": 0.58, "charge": -0.61, "hydrogen_bonds_accepted": 0, "angle_from_the_leaving_atom": 92}, {"atoms": "Si2–F3", "group": "F", "length_ang": 1.668, "bond_order": 0.56, "charge": -0.62, "hydrogen_bonds_accepted": 0, "angle_from_the_leaving_atom": 171}, {"atoms": "Si2–F4", "group": "F", "length_ang": 1.648, "bond_order": 0.57, "charge": -0.61, "hydrogen_bonds_accepted": 0, "angle_from_the_leaving_atom": 86}, {"atoms": "Si2–O6", "group": "OH", "length_ang": 1.677, "bond_order": 0.68, "charge": -0.89, "hydrogen_bonds_accepted": 1, "angle_from_the_leaving_atom": 86}, {"atoms": "Si2–O8", "group": "OH₂", "length_ang": 2.788, "bond_order": 0.09, "charge": -0.8, "hydrogen_bonds_accepted": 0, "angle_from_the_leaving_atom": 87}]}], "net_reaction": {"about": "That bond's reaction with the neutral reagent, between separate molecules in the continuum with no explicit water, each at 1 mol/L but for water, which is pure. Against eight measured equilibria, ωB97M-V's net reactions are 28 kJ/mol (109%) too favourable for the four in which HF replaces a borate's OH, and 6 (47%) off on average for the rest.", "smiles": "N[Si](F)(F)F + O >> N + O[Si](F)(F)F", "free_energy_at_25_C_kJ_per_mol": {"ωB97M-V": -31.1, "PBE0-D3(BJ)": -29.2, "r²SCAN-D4": -34.6, "LC-ωPBE-D3(BJ)": -27.1, "CCSD(T)": -33.2, "ωB97M-V in C-PCM": -37.5}, "energy_without_thermal_terms_by_ωB97M-V_kJ_per_mol": -23.5}, "other_saddles_or_held_points": {"about": "These are the structures' own B3LYP-D4 energies, with no thermal terms, above the reactants' complex. None is on the paths above.", "list": [{"between": ["the products' complex", "intermediate 4"], "is_a_saddle": true, "energy_kJ_per_mol": -14.2, "changing_bonds_ang": ["Si–N 3.15"]}, {"between": ["the reactants' complex", "intermediate 2"], "is_a_saddle": true, "energy_kJ_per_mol": 20.4, "changing_bonds_ang": ["Si–O 2.27"]}]}, "starts_in_the_search": 9143, "series": ["Si–NH₂, with NH₂ or F on the centre, in which what changes is the number of F groups on the centre", "SiF₃ bound to N, in which what changes is the group that leaves", "MF₃–NH₂, in which what changes is the element M", "SiF₃–NH₂ with each etchant"], "structures_ang": {"the separate cluster": ["N 0.989 -0.352 -0.155", "Si -0.538 0.251 0.074", "F -1.089 0.936 -1.254", "F -0.552 1.334 1.240", "F -1.686 -0.782 0.483", "H 1.263 -0.832 -1.011", "H 1.614 -0.554 0.624"], "the reactants' complex": ["F 1.453 -2.762 2.202", "Si 0.777 -1.628 1.309", "F -0.791 -1.818 1.560", "F 1.101 -0.220 1.983", "N 1.322 -1.701 -0.252", "O -1.866 1.411 0.938", "O -1.895 -0.173 -1.308", "O 0.652 0.700 -1.870", "O 0.598 2.414 0.255", "H 1.548 -2.587 -0.700", "H 1.173 -0.936 -0.919", "H -1.866 0.867 1.740", "H -1.945 0.770 0.189", "H -1.847 -1.126 -1.141", "H -0.990 0.080 -1.612", "H 0.887 1.134 -2.703", "H 0.715 1.396 -1.166", "H 1.247 2.091 0.899", "H -0.274 2.087 0.593"], "held point 1": ["F 0.632 -1.823 3.533", "Si 0.627 -0.721 2.382", "F -0.279 0.488 2.887", "F 2.110 -0.125 2.393", "N 0.077 -1.399 0.974", "O -1.249 -0.678 -2.200", "O 0.714 1.739 0.082", "O 1.391 0.063 -1.983", "O -1.939 1.162 -0.276", "H 0.165 -2.396 0.787", "H -0.117 -0.854 0.137", "H -1.666 -0.447 -3.044", "H -1.605 -0.028 -1.544", "H 0.983 2.647 -0.124", "H 1.059 1.187 -0.664", "H 1.893 -0.704 -1.670", "H 0.473 -0.274 -2.131", "H -2.259 0.730 0.531", "H -1.010 1.434 -0.070"], "intermediate 1": ["F -1.618 -0.796 2.520", "Si -0.450 -0.738 1.320", "F -1.191 -1.926 0.481", "F 0.712 -1.238 2.351", "N -0.756 0.906 0.947", "O 0.872 -0.821 -0.002", "O 0.021 -0.391 -2.424", "O 3.028 0.622 0.423", "O -2.224 0.893 -1.541", "H -0.046 1.471 0.486", "H -1.295 1.461 1.609", "H 1.705 -0.280 0.154", "H 0.572 -0.678 -0.963", "H -0.183 -1.210 -2.902", "H -0.854 0.040 -2.245", "H 2.841 1.337 1.054", "H 3.736 0.105 0.840", "H -3.016 0.335 -1.485", "H -1.855 0.906 -0.624"], "saddle 1": ["F -1.782 1.364 -0.343", "Si -0.975 0.142 -1.209", "F -0.102 -1.017 -2.096", "F -1.542 0.780 -2.614", "N -1.774 -1.106 -0.313", "O 0.667 2.845 0.998", "O 0.237 -2.142 1.421", "O 0.527 0.766 -0.667", "O 2.122 -0.777 0.282", "H -2.607 -0.862 0.218", "H -1.890 -2.013 -0.763", "H 0.510 1.564 -0.064", "H 1.549 3.247 0.955", "H 0.083 -1.873 2.340", "H -0.528 -1.766 0.902", "H 0.055 3.572 0.801", "H 1.393 -0.015 -0.246", "H 1.484 -1.392 0.788", "H 2.574 -1.317 -0.388"], "intermediate 2": ["F -1.911 -0.227 -2.231", "Si -1.465 0.558 -0.783", "F -1.067 1.333 0.708", "F -2.846 1.446 -0.840", "N 0.034 1.088 -1.474", "O 2.008 -0.789 -0.756", "O 0.660 -1.545 1.262", "O 0.655 0.595 2.684", "O -1.561 -0.905 0.069", "H 0.482 1.906 -1.065", "H 0.097 1.124 -2.491", "H 1.329 -0.133 -1.092", "H 2.094 -1.458 -1.454", "H 1.298 -1.334 0.470", "H -0.262 -1.393 0.857", "H 0.766 -0.760 1.913", "H 1.483 1.101 2.662", "H 0.059 1.040 2.042", "H -1.854 -1.648 -0.482"], "saddle 2": ["F -1.663 -1.046 -2.204", "Si -1.295 0.224 -1.126", "F -0.961 1.519 -0.038", "F -2.544 1.100 -1.732", "N 0.329 0.349 -1.770", "O 1.982 -1.003 -0.183", "O 0.592 -0.966 1.800", "O 0.594 1.673 2.202", "O -1.612 -0.756 0.206", "H 0.763 1.271 -1.711", "H 0.463 -0.025 -2.710", "H 1.357 -0.509 -0.860", "H 2.103 -1.910 -0.513", "H 1.361 -1.034 0.815", "H -0.300 -0.985 1.362", "H 0.666 -0.020 2.117", "H -0.002 1.755 1.427", "H 0.082 2.009 2.954", "H -1.914 -1.645 -0.036"], "intermediate 3": ["F 2.133 0.598 -2.300", "Si 1.700 0.944 -0.764", "F 2.374 2.287 -0.127", "F 2.924 -0.018 -0.152", "N 0.351 2.121 -1.526", "O 0.485 0.145 -0.009", "O -1.965 -2.202 1.722", "O -2.250 -0.004 0.076", "O 0.759 -1.919 1.647", "H -0.332 1.609 -2.095", "H 0.757 2.841 -2.133", "H -0.183 2.613 -0.802", "H -1.279 0.122 -0.046", "H -2.364 -2.004 2.583", "H -0.209 -2.112 1.734", "H -2.170 -1.418 1.154", "H -2.583 -0.254 -0.799", "H 0.706 -0.630 0.581", "H 1.146 -2.717 1.257"], "saddle 3": ["F -3.845 0.743 0.191", "Si -2.316 0.663 -0.292", "F -2.434 0.992 -1.847", "F -1.673 1.917 0.455", "N 0.322 0.817 -1.382", "O 2.236 -1.193 1.307", "O 1.145 1.320 1.492", "O 0.308 -2.135 -0.347", "O -1.830 -0.782 0.129", "H 0.023 0.241 -2.172", "H 1.248 0.467 -1.126", "H 1.910 -0.267 1.430", "H 3.107 -1.102 0.891", "H 0.554 1.285 0.717", "H 0.555 1.423 2.254", "H 1.052 -1.840 0.243", "H 0.131 -3.055 -0.099", "H 0.462 1.758 -1.758", "H -0.954 -1.252 -0.086"], "the products' complex": ["F -3.100 -1.107 -0.907", "Si -1.629 -1.215 -0.184", "F -1.322 0.404 -0.561", "F -1.950 -2.858 0.183", "N 1.433 0.405 -1.840", "O 0.148 1.082 2.449", "O -1.515 -0.837 1.444", "O -0.310 -1.648 -1.122", "O 1.969 1.784 0.536", "H 0.816 -0.410 -1.617", "H 2.311 0.079 -2.257", "H -0.408 1.828 2.721", "H 1.292 1.563 1.227", "H -0.483 0.411 2.087", "H -1.635 -1.590 2.041", "H 1.635 0.944 -0.960", "H -0.114 -2.596 -1.154", "H 1.907 2.745 0.422", "H 0.955 1.016 -2.511"], "intermediate 4": ["F 1.329 -0.965 -1.829", "Si 0.811 0.270 -0.798", "F 0.357 1.305 0.440", "F 1.413 1.496 -1.781", "N 2.579 0.203 0.018", "O -1.702 -0.818 1.937", "O -0.779 0.295 -1.452", "O 0.372 -1.150 0.427", "O -2.999 0.566 0.021", "H 2.648 -0.487 0.771", "H 3.301 -0.033 -0.669", "H -2.267 -0.247 1.349", "H -2.197 0.518 -0.569", "H -3.145 1.510 0.179", "H -0.891 -0.262 -2.234", "H 0.266 -2.018 0.006", "H -0.429 -1.012 1.046", "H -1.507 -0.278 2.718", "H 2.839 1.109 0.421"], "saddle 4": ["F -1.148 2.501 -1.519", "Si -0.514 1.706 -0.240", "F -1.169 2.688 0.939", "F 0.953 2.428 -0.035", "N 0.406 0.467 -1.381", "O -1.542 0.436 0.137", "O 1.448 -1.739 0.371", "O 0.763 0.464 1.904", "O -1.205 -2.306 0.109", "H 0.966 -0.224 -0.858", "H -0.244 -0.074 -1.962", "H 1.122 -0.356 1.497", "H -2.167 0.630 0.852", "H 2.058 -2.468 0.554", "H 0.548 -2.140 0.277", "H 1.540 1.021 2.057", "H 1.048 0.947 -2.019", "H -1.388 -1.337 0.074", "H -1.479 -2.646 -0.756"]}, "run_times": ["search by a learned potential (OrbMol-v2) plus a model of solvation, 3 runs (12 to 19 atoms): 147 to 1,186 s each on 16 vCPUs (AMD EPYC, Intel Xeon).", "convergence of saddles, with the descents to their ends, by B3LYP-D4 in C-PCM water, in PySCF, 7 runs (19 atoms): 250 to 457 s each on 8 vCPUs (AMD EPYC, Intel Xeon).", "relaxation of the lowest candidates by B3LYP-D4 in C-PCM water, in PySCF, 6 runs (19 atoms): 186 to 424 s each on 8 vCPUs (AMD EPYC, Intel Xeon).", "vibrations by B3LYP-D4 in C-PCM water, in PySCF, 11 runs (19 atoms): 178 to 442 s each on 16 vCPUs (AMD EPYC, Intel Xeon).", "def2-TZVPD single points in PySCF, in four functionals in SMD water, and in ωB97M-V also in C-PCM and a vacuum, 18 runs (3 to 19 atoms): 14 to 509 s each on 4 vCPUs (AMD EPYC, Intel Xeon).", "search by a learned potential (OrbMol-v2) plus a model of solvation, 4 runs (3 to 7 atoms): 10 to 131 s each on 4 vCPUs (AMD EPYC).", "relaxation of the lowest candidates by B3LYP-D4 in C-PCM water, in PySCF, 5 runs (3 to 12 atoms): 16 to 133 s each on 4 vCPUs (AMD EPYC, Intel Xeon).", "vibrations by B3LYP-D4 in C-PCM water, in PySCF, 5 runs (3 to 12 atoms): 7 to 235 s each on 4 vCPUs (AMD EPYC, Intel Xeon)."]}